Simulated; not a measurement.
{"formula": "Cs3NaAg2Bi2", "space_group": "Pm", "property": "relaxed structure and formation energy", "method": {"name": "r²SCAN+rVV10", "program": "dft"}, "notes": ["The values with spin–orbit coupling rest on a further run, with no atom moved. All the others leave it out.", "The hull is built from a list of measured and predicted phases of these elements, in the same method. Most of those were relaxed by a learned potential and then loosely by DFT, which in a few left the potential's cell as it was.", "In our tests the cohesive energies of 22 transition metals missed by 0.4 eV per atom on average, and a compound carries its elements' errors in proportion.", "Without spin–orbit coupling, which lowers free atoms of Tl, Pb, Bi and Po, the cohesive energy is too high.", "A label such as Cs1 counts that element's sites, in the structure's order.", "The formation energy is relative to bcc Cs, bcc Na, fcc Ag and rhombohedral Bi.", "Our list of phases has no other structure of this formula, so none was compared.", "With spin–orbit coupling a gap in r²SCAN+rVV10 is usually too narrow, so it needn't be nearer the real one than the gap without."], "caution": "Some of these results are doubtful; see the notes after them.", "values": {"formation_energy_eV_per_atom": -0.366, "energy_above_hull_meV_per_atom": 46, "cohesive_energy_eV_per_atom": 2.23, "band_gap_eV": 1.05, "gap_is_direct": false, "least_direct_gap_eV": 1.11, "density_g_per_cm3": 5.55, "volume_Å3_per_atom": 39.44, "magnetic_order": "none", "formation_energy_with_spin_orbit_eV_per_atom": -0.356, "band_gap_with_spin_orbit_eV": 0.73, "least_direct_gap_with_spin_orbit_eV": 0.88, "dimensions_of_bonding": 3, "is_polar": true, "nearest_neighbours_Å": {"Ag–Bi": 2.76, "Na–Bi": 3.52, "Cs–Bi": 3.65, "Cs–Na": 3.82, "Cs–Ag": 3.84}, "neighbours": {"Cs1": "4 Ag (2 at 3.86 and 2 at 4.09 Å), 4 Cs (1 at 3.91, 2 at 4.10 and 1 at 4.34 Å), 4 Bi (1 at 3.91, 1 at 4.04 and 2 at 4.22 Å) and 2 Na at 4.27 Å", "Cs2": "4 Bi (2 at 3.65, 1 at 3.70 and 1 at 3.72 Å), 4 Cs (1 at 3.91, 2 at 4.14 and 1 at 4.34 Å), 2 Na at 4.02 Å and 2 Ag at 4.15 Å", "Cs3": "2 Na at 3.82 and 4.20 Å, 4 Ag (2 at 3.84 and 2 at 4.02 Å), 4 Bi (2 at 3.97, 1 at 4.04 and 1 at 4.31 Å) and 4 Cs (2 at 4.10 and 2 at 4.14 Å)", "Na": "3 Bi at 3.52 Å, 2 Ag at 3.69 Å and 6 Cs at 3.82 to 4.27 Å", "Ag": "2 Bi at 2.76 and 2.78 Å, 2 Ag at 2.96 and 3.35 Å, 1 Na at 3.69 Å and 5 Cs at 3.84 to 4.15 Å", "Bi1": "2 Ag at 2.78 Å (64° apart), 2 Na at 3.52 Å and 6 Cs at 3.70 to 4.04 Å", "Bi2": "2 Ag at 2.76 Å (75° apart), 1 Na at 3.52 Å and 6 Cs at 3.65 to 4.31 Å [2 more Cs at 5.13 Å]"}, "lowest_mixture_of_other_formulas": [{"formula": "Cs2AgBi", "space_group": "Cmcm", "share_of_atoms": 0.667, "formation_energy_eV_per_atom": -0.427, "structure_is_by_analogy": true}, {"formula": "Na3Bi", "space_group": "P6_3/mmc", "share_of_atoms": 0.167, "formation_energy_eV_per_atom": -0.495, "structure_is_from": "the Materials Project"}, {"formula": "CsBi", "space_group": "P2_1/c", "share_of_atoms": 0.083, "formation_energy_eV_per_atom": -0.541, "structure_is_from": "the Materials Project"}, {"formula": "Ag", "share_of_atoms": 0.083}], "energy_above_that_mixture_meV_per_atom": 46}, "structure": {"cell": {"a": 6.752, "b": 6.307, "c": 7.613, "beta": 103.29}, "sites": [["Cs", "1a", 0, 0, 0], ["Cs", "1a", 0.3778, 0, 0.6807], ["Cs", "1b", 0.126, 0.5, 0.3522], ["Na", "1b", 0.7357, 0.5, 0.6438], ["Ag", "2c", 0.5721, 0.2344, 0.2018], ["Bi", "1a", 0.8252, 0, 0.4727], ["Bi", "1b", 0.3874, 0.5, 0.9246]], "relaxed_in": "r²SCAN+rVV10", "before_relaxation": {"source": "a calculated one from the Open Quantum Materials Database", "space_group": "Pm", "cell": {"a": 7.098, "b": 6.482, "c": 7.345, "beta": 102.91}, "sites": [["Cs", "1a", 0, 0, 0], ["Cs", "1a", 0.3671, 0, 0.6657], ["Cs", "1b", 0.0882, 0.5, 0.3585], ["Na", "1b", 0.6894, 0.5, 0.6446], ["Ag", "2c", 0.5583, 0.2406, 0.2006], ["Bi", "1a", 0.812, 0, 0.4692], ["Bi", "1b", 0.3507, 0.5, 0.9222]]}}, "notes_on_the_results": {"notes": ["DFT reaches this structure both by itself and after a learned potential has taken the relaxation's first steps. No distortion of lower symmetry was looked for, except any that an order of spins or orbitals brings, so the crystal may be unstable against one.", "No moments survive from a start with parallel spins.", "The band gap is indirect, from a point near k = (0, 0.17, 0) to Γ. At their nearest, the two edges' k-points lie 0.17 Å⁻¹ apart. The least direct gap lies at Γ. Here k is in the reciprocal axes of the conventional cell.", "At its size, the gap in r²SCAN+rVV10 is typically 20 to 40% too narrow, by our tests, and can be under half the real one."], "on_the_method": {"known_error": "On compounds with a large volume per atom in our tests, it missed measured formation enthalpies by 0.06 eV per atom and volumes by 1.7% on average. Its competing phases and elements may have used any of our builds. Put on one zero, their energies agreed within 0.13 meV per atom in nine of ten, but about one magnetic run in fifty ended in another state."}}, "run_times": {"relaxation_and_ground_state": ["The learned potential PET-MAD, first guess at the structure, which DFT may not use (8 atoms): 14 s on 4 vCPUs (AMD EPYC).", "r²SCAN+rVV10 single point, 3 runs (8 atoms): from 15 s (24 k-points) to 26 s (30 k-points, spin-polarised) on 4 vCPUs (Intel Xeon), summing to 65 s.", "r²SCAN+rVV10 relaxation, 2 runs (8 atoms, 30 k-points): 28 s (5 steps) and 52 s (9 steps) on 4 vCPUs (Intel Xeon).", "r²SCAN+rVV10 relaxation (8 atoms, 120 k-points, 7 steps): 30 s on 16 vCPUs (Intel Xeon).", "r²SCAN+rVV10 single point with band energies (8 atoms, 30 k-points, bands at 88 k-points): 24 s on 16 vCPUs (Intel Xeon).", "r²SCAN+rVV10 single point with band energies, 2 runs (8 atoms, 30 k-points): 20 s (bands at 9 k-points) and 28 s (bands at 39 k-points) on 4 vCPUs (Intel Xeon).", "r²SCAN+rVV10+SOC single point with band energies, 2 runs (8 atoms, 24 k-points): 8 s (with a search for the band edges over many further k-points) and 24 s (bands at 15 k-points) on 16 vCPUs.", "Together these used 37 vCPU-minutes."]}}